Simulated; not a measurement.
{"material": "amorphous Ti₀.₆Si₀.₄O₂ on GaN", "family": "amorphous insulators on GaN and silicon carbide", "design": {"channel": "GaN", "host": "Ti", "guest": "Si", "share": 0.4, "nitrogen": 0}, "what": "band alignment of amorphous Ti₀.₆Si₀.₄O₂ on GaN(0001)", "method": "The line-up is the mean of 10 stacks in r²SCAN, and the insulator's edges are the median of 6 vibrating cells in dielectric-dependent PBE0. All were quenched with the learned potential PET-MAD. The channel's edges are HSE06's, with spin–orbit coupling. The code is our DFT code, but for the channel's lattice and spin–orbit shift and the permittivity, which are VASP's. The interfaces are abrupt, with no interlayer. A stack has a gap if r²SCAN gives it over 0.3 eV at its one k-point. The others are averaged in, and the barriers are unsound if they are the majority. The optical permittivity is from r²SCAN in VASP.", "check_against_measurements": {"summary": "Barriers for holes were compared with 18 photoemission values from three groups, mostly of simple oxides on GaN. A change of insulator within one group's values was 0.63 eV off, against 1.03 eV for predicting no change, but among the metal oxides alone it was hardly better than predicting no change. Barriers for electrons failed the same check (1.6 eV off, no better than no change), and oxynitrides, the interface's own dipole and the other properties are unchecked.", "properties": {"barrier for holes": {"bar": "missed, with an error in a change of 0.63 eV, where 0.5 was allowed and predicting no change gives 1.03", "least_change_taken_as_resolved": "0.65 eV"}}, "failed": {"barrier for electrons": "an error in a change of 1.63 eV, against a bar of 0.50 and 1.60 for predicting no change"}}, "known_limit": "Against 12 measured cases on GaN and SiC, ten of this method's conduction edges were within about 0.8 eV, as often high as low. MgO's was about 3 eV too low, and that of an oxide of Al and Ti 1.5 eV too high. So a change in the barrier for electrons between insulators was no better than predicting none.", "caveats": ["By our own rule, a cell is partly crystallised if its cations' strongest Bragg peak is over half a perfect crystal's. Glassy ones have 0.15 to 0.4 of it, and some lie between.", "The hybrid's gaps of these glasses can miss those of real films by about 2 eV either way. Silica's is 9.9 eV against a measured 8.9 (Afanas'ev and Stesmans, 2000), and MgO's barriers on GaN are 2.3 eV for holes and 0.1 for electrons, against a measured 1.2 and 2.8 (Supardan and colleagues, 2019)."], "against_photoemission": "This very pair wasn't compared. In the check's TiO₂ on GaN, the insulator's conduction edge over the channel's valence edge is 0.53 eV above one group's measured value, and the barrier for holes is 0.34 eV above one group's measured value. This design may miss by another amount.", "percent_of_stacks_with_a_gap": 100.0, "channel_gap_ev": 3.154, "values": {"electron_barrier_ev": 1.496, "hole_barrier_ev": 1.468, "insulator_gap_ev": 6.119, "density_g_cm3": 2.701, "optical_permittivity": 3.243}, "standard_errors_of_sampling": {"electron_barrier_ev": 0.131, "hole_barrier_ev": 0.136, "insulator_gap_ev": 0.179, "density_g_cm3": 0.052, "optical_permittivity": 0.07}, "partly_crystallised_but_counted_with_the_rest": {"stacks": "0 of 10", "cells_of_the_glass": "0 of 6"}, "definitions": "The barrier for holes is the channel's valence edge less the insulator's, and that for electrons is the insulator's conduction edge less the channel's. By our own rule, the glass's valence edge passes over one filled level for every 20 anions, which in oxides usually puts it 0.2 to 0.7 eV under the highest, and with nitrogen can put it further. Its conduction edge passes over up to as many empty levels that are spread over fewer than ten atoms.", "run_times": ["r²SCAN and HSE06 on the channel's crystal in our DFT code (4 atoms): 11 s on 16 vCPUs (Intel Xeon).", "melt, quench and vibrations of the glass with PET-MAD, 6 runs (105 atoms): 3,016 to 3,149 s each on 4 vCPUs (AMD EPYC).", "r²SCAN relaxation of the glass in our DFT code, 6 runs (105 atoms): 225 to 812 s each on 16 vCPUs (AMD EPYC, Intel Xeon).", "levels of the glass in our DFT code, once with HSE06 and twice with dielectric-dependent PBE0, 6 runs (105 atoms): 251 to 456 s each on 16 vCPUs (AMD EPYC, Intel Xeon).", "melt and quench of the insulator on the channel with PET-MAD, 10 runs (291 atoms): 1,363 to 3,841 s each on 16 vCPUs (AMD EPYC).", "r²SCAN relaxation of the stack in our DFT code, 10 runs (381 atoms): 324 to 1,009 s each on 16 vCPUs (AMD EPYC, Intel Xeon)."]}